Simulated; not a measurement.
{"formula": "CsBi2", "space_group": "Fd-3m", "property": "relaxed structure and ground state", "method": {"name": "rev-vdW-DF2", "program": "VASP 6.6.1", "in_general": "The crystal is relaxed with density functional theory in VASP, a plane-wave PAW code, using rev-vdW-DF2, a nonlocal van der Waals functional, with spin. DFT starts from a learned potential's guess (PET-MAD or PET-OMat) where that lies near the starting structure, and from the starting structure too where the guess goes far. A few collinear magnetic orders are tried wherever a moment survives, and the relaxation keeps the starting symmetry unless such an order lowers it. All this is at 0 K, for perfectly ordered crystals, without zero-point energy, spin–orbit coupling or a Hubbard U. VASP gives the energies, forces and stresses, and our own optimiser moves the atoms and the cell, with the stress corrected for the finite cutoff."}, "structure": {"origin_choice": 2, "cell": {"a": 9.724}, "sites": [["Cs", "8a", 0.125, 0.125, 0.125], ["Bi", "16d", 0.5, 0.5, 0.5]], "relaxed_in": "rev-vdW-DF2", "starting_structure": "a calculated one from the Materials Project", "before_relaxation": {"space_group": "Fd-3m", "origin_choice": 2, "cell": {"a": 9.759}, "sites": [["Cs", "8a", 0.125, 0.125, 0.125], ["Bi", "16d", 0.5, 0.5, 0.5]]}}, "values": {"volume_Å3_per_atom": 38.31, "density_g_per_cm3": 7.96, "formation_energy_eV_per_atom": -0.374, "band_gap_eV": 0.0, "magnetic_order": "none"}, "notes_on_the_results": {"notes": ["Relaxed CsBi₂: space group Fd-3m, 6 atoms in the primitive cell, 38.31 Å³ per atom, 7.96 g/cm³", "Neighbours: Cs has 12 Bi at 4.03 Å and 4 Cs at 4.21 Å. Bi has 6 Bi at 3.44 Å and 6 Cs at 4.03 Å.", "Formation energy: −0.374 eV per atom, from bcc Cs (space group Im-3m) and rhombohedral Bi (space group R-3m).", "The final k-mesh (8×8×8) was chosen by PBEsol single points in another DFT code, our DFT code, as the coarsest of those tried that came within 3 meV per atom and 0.03 GPa of a run with 27,000 points. A metal's energy can swing from one mesh to the next, so the next finer ones needn't come as near.", "Magnetism: no moments survive from a start with parallel spins.", "Band gap (rev-vdW-DF2): none, so it is a metal. The density of states at the Fermi level, averaged over about 0.1 eV, is 0.47 per eV per atom. It comes from the bands on a denser k-mesh, of about 3,000 points, which leaves it uncertain by about 5%."]}, "run_times": {"this_calculation": ["The learned potential PET-OMat, finite-difference Hessian to precondition DFT's relaxation, 2 runs (6 atoms): 7 s each on 4 vCPUs (AMD EPYC).", "Our DFT code, PBEsol single point, 5 runs (6 atoms): from 5 s (432 k-points) to 1.9 min (30×30×30 k-mesh) on 4 vCPUs (Intel Xeon), summing to 2.3 min."]}}